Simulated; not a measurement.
{"formula": "Fe2C", "space_group": "Pbcn", "property": "band gap", "method": {"name": "HSE06, without phonons or spin–orbit coupling", "program": "dft", "known_error": "In our tests HSE06 closed several narrow gaps, of up to 0.3 eV, and an optical one of 0.75 eV. A zero can also be false where the real crystal has a lower symmetry."}, "notes": ["The remaining notes are on the crystal's structure and ground state.", "r²SCAN puts the magnetic metals Cr, Fe and Co too low in energy beside many of their compounds, so one that has been made can seem unstable, most of all where that element is among its competing phases.", "r²SCAN can give a metal moments that are too large, or that the real one lacks, and can choose the wrong order."], "structure": {"cell": {"a": 4.208, "b": 5.544, "c": 4.876}, "sites": [["Fe", "8d", 0.253, 0.1162, 0.0786], ["C", "4c", 0, 0.8661, 0.25]], "relaxed_in": "r²SCAN", "starting_structure": "a calculated one from the Alexandria database"}, "values": {"band_gap_eV": 0.0}, "ground_state": {"method": "r²SCAN", "program": "dft", "energy_above_hull_meV_per_atom": 197, "band_gap_eV": 0.0, "magnetic_order": "ferromagnetic"}, "notes_on_the_results": {"notes": ["Neither spin has a gap at the Fermi level in HSE06."]}, "run_times": {"this_property": ["HSE06 single point with band energies (12 atoms, 180 k-points, bands at 15 k-points, spin-polarised): 44 s on 16 vCPUs (AMD EPYC).", "HSE06 single point (12 atoms, 180 k-points, spin-polarised): 56 s on 16 vCPUs (Intel Xeon).", "Together these used 27 vCPU-minutes."]}}